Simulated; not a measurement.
{"formula": "Ca(BF4)2", "space_group": "C2/c", "property": "band gap under pressure", "method": {"name": "r²SCAN, from cells of slightly less and more volume with the shape and atoms relaxed, at 0 K", "program": "dft", "known_error": "In our tests of r²SCAN on nine mostly stiff crystals without moments, the gap's dE/d ln V was on average 1.0 eV from the measured one and its dE/dP 7 meV per GPa, though a soft crystal's error per GPa can be many times that."}, "notes": ["The remaining notes are on the crystal's structure and ground state.", "The gap of a halide in r²SCAN is typically 25 to 35% too narrow, by our tests."], "caution": "Some of these results are doubtful; see the notes after them.", "values": {"gap_slope_with_pressure_meV_per_GPa": null, "gap_slope_with_log_volume_eV": null, "least_direct_gap_slope_with_log_volume_eV": null, "hydrostatic_bulk_modulus_GPa": null}, "structure": {"cell": {"a": 11.176, "b": 7.269, "c": 10.229, "beta": 125.52}, "sites": [["Ca", "4e", 0, 0.144, 0.25], ["B", "8f", 0.1959, 0.0769, 0.6029], ["F", "8f", 0.1171, 0.2389, 0.5256], ["F", "8f", 0.145, 0.003, 0.1864], ["F", "8f", 0.1712, 0.0408, 0.981], ["F", "8f", 0.1545, 0.3829, 0.2894]], "relaxed_in": "r²SCAN", "starting_structure": "a calculated one from the Alexandria database"}, "ground_state": {"method": "r²SCAN", "program": "dft", "energy_above_hull_meV_per_atom": 34, "band_gap_eV": 9.41, "magnetic_order": "none"}, "notes_on_the_results": {"notes": ["Under pressure the stress doesn't follow the strain smoothly, as happens near a transition, so the numbers that follow may be far off, and don't count as results. With 2% less and more volume (steps of 0.02 in ln V), and the shape and atoms relaxed, the pressure changes by +0.01 and 0.00 GPa, which is a bulk modulus of 0.2 GPa. Each 1% of volume changes a by −0.23%, b by 1.07% and c by −0.04%, and the angles too. The r²SCAN gap changes by +9 meV when squeezed and by −6 meV when stretched, so dE/d ln V is −0.40 eV and dE/dP is 1593.9 meV per GPa. The least direct gap changes by +11 meV when squeezed and by −12 meV when stretched, so its dE/d ln V is −0.57 eV and its dE/dP is 2285.8 meV per GPa.", "Its elastic constants didn't settle whether the structure is mechanically stable, and these results are for it with its symmetry kept.", "The remaining notes are on the crystal's structure and ground state.", "The crystal's relaxation moved far from the starting structure.", "The crystal lies 34 meV per atom above another structure of this formula, in space group Pbca."]}, "run_times": {"this_property": ["r²SCAN relaxation in a fixed cell, 9 runs (22 atoms, 120 k-points): from 17 s (4 steps) to 41 s (5 steps) on 16 vCPUs (Intel Xeon), summing to 4.1 min.", "r²SCAN single point with band energies, 3 runs (22 atoms, 36 k-points, bands at 58 k-points): 11 to 13 s each on 16 vCPUs, summing to 36 s.", "Together these used 75 vCPU-minutes."]}}